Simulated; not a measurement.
{"formula": "C12H4Cl3O5S5", "space_group": "P-1", "property": "Bader charges", "method": {"name": "r²SCAN+rVV10, with Bader's analysis of the density", "program": "our DFT code", "known_error": "In our tests on over 100 crystals, our DFT code's and VASP's mean charges of an element differed by 0.01 e in the median, and by about 0.3 e at most, in perchlorates, where our DFT code's match a calculation with all the electrons."}, "notes": ["Sites are numbered by element in the order of the structure's list, and are given only where an element's atoms differ by 0.05 e or more.", "A Bader charge is not an oxidation state: in a salt it's usually smaller, and in an alloy it also counts how the atoms share the space.", "Our own script averages the atoms' charges, and gives any maximum of the density on a bond between two like atoms of a non-metal or metalloid to those atoms."], "caution": "The crystal's structure or ground state is in some doubt; see the notes after the results.", "values": {"mean_charges_e": {"C": 0.08, "H": 0.19, "O": -1.29, "S": 1.04, "Cl": -0.14}, "charges_of_unlike_sites_e": {"C1": -0.2, "C2": -0.36, "C3": -0.19, "C4": -0.35, "C5": -0.2, "C6": -0.21, "C7": 0.15, "C8": 1.07, "C9": 0.08, "C10": 1.13, "C11": 0.14, "C12": -0.11, "O1": -1.15, "O2": -1.13, "O3": -1.39, "O4": -1.4, "O5": -1.4, "S1": 0.48, "S2": 0.44, "S3": 0.39, "S4": 0.38, "S5": 3.5, "Cl1": -0.12, "Cl2": -0.13, "Cl3": -0.18}, "mean_basin_volumes_Å3": {"C": 9.7, "H": 4.7, "O": 16.9, "S": 19.0, "Cl": 27.4}}, "structure": {"cell": {"a": 8.05, "b": 9.35, "c": 10.852, "alpha": 80.6, "beta": 80.66, "gamma": 87.96}, "sites": [["C", "2i", 0.0035, 0.1257, 0.129], ["C", "2i", 0.1235, 0.3793, 0.0938], ["C", "2i", 0.1352, 0.1266, 0.0352], ["C", "2i", 0.1558, 0.5215, 0.1046], ["C", "2i", 0.1581, 0.7636, 0.1813], ["C", "2i", 0.2895, 0.7684, 0.0863], ["C", "2i", 0.322, 0.2966, 0.4969], ["C", "2i", 0.3287, 0.1845, 0.611], ["C", "2i", 0.3682, 0.838, 0.4527], ["C", "2i", 0.3702, 0.6961, 0.5407], ["C", "2i", 0.4645, 0.3542, 0.4267], ["C", "2i", 0.4917, 0.1091, 0.6245], ["H", "2i", 0.0777, 0.965, 0.8281], ["H", "2i", 0.1241, 0.8481, 0.2381], ["H", "2i", 0.1826, 0.0371, 0.9877], ["H", "2i", 0.3773, 0.8572, 0.0549], ["O", "2i", 0.2013, 0.1557, 0.6877], ["O", "2i", 0.2438, 0.6251, 0.5781], ["O", "2i", 0.3491, 0.8644, 0.7171], ["O", "2i", 0.3566, 0.1168, 0.2614], ["O", "2i", 0.4276, 0.0139, 0.8627], ["S", "2i", 0.0414, 0.7162, 0.811], ["S", "2i", 0.0364, 0.6111, 0.2157], ["S", "2i", 0.2422, 0.2863, 0.9851], ["S", "2i", 0.3165, 0.6217, 0.0083], ["S", "2i", 0.4794, 0.9521, 0.7471], ["Cl", "2i", 0.1275, 0.3491, 0.467], ["Cl", "2i", 0.1724, 0.9141, 0.4588], ["Cl", "2i", 0.467, 0.4912, 0.3019]], "relaxed_in": "r²SCAN+rVV10", "starting_structure": "a measured one from the Crystallography Open Database"}, "ground_state": {"method": "r²SCAN+rVV10", "program": "our DFT code", "energy_above_hull_meV_per_atom": 331, "magnetic_order": "none"}, "notes_on_the_results": {"notes": ["The remaining notes are on the crystal's structure and ground state.", "In r²SCAN+rVV10, a gap as narrow as this crystal's is often half the real one, or less."]}, "run_times": {"this_property": ["Our DFT code, r²SCAN+rVV10 single point with Bader charges (58 atoms, 48 k-points): 53 s on 16 vCPUs (Intel Xeon)."]}}